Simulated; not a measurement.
{"formula": "ErPt2Si2", "space_group": "I4/mmm", "property": "Bader charges", "method": {"name": "r²SCAN, with Bader's analysis of the density", "program": "our DFT code", "known_error": "In our tests on ten compounds of lanthanides with 4f in the core, our DFT code's charge on the lanthanide was 0.03 to 0.08 e higher than VASP's, and no other element's differed by more."}, "notes": ["A Bader charge is not an oxidation state: in a salt it's usually smaller, and in an alloy it also counts how the atoms share the space.", "Our own script averages the atoms' charges, and gives any maximum of the density on a bond between two like atoms of a non-metal or metalloid to those atoms.", "Electrons between the atoms, as in an electride, count as an atom's unless the density has a maximum there.", "The values leave out spin–orbit coupling.", "The remaining notes are on the crystal's structure and ground state.", "Er is calculated as trivalent, with its 4f electrons held in the core, so their moment and levels are left out. Its PAW file is pslibrary's, regenerated with an added f projector that was set by agreement with VASP.", "The ground state's values with spin–orbit coupling are our DFT code's without it, plus the changes that VASP finds in r²SCAN, since our DFT code can't add it with our PAW files that hold 4f electrons in the core."], "caution": "The crystal's structure or ground state is in some doubt; see the notes after the results.", "values": {"mean_charges_e": {"Er": 1.74, "Pt": -1.38, "Si": 0.51}, "mean_basin_volumes_Å3": {"Er": 15.2, "Pt": 21.4, "Si": 13.1}}, "structure": {"cell": {"a": 4.152, "c": 9.785}, "sites": [["Er", "2a", 0, 0, 0], ["Pt", "4d", 0, 0.5, 0.25], ["Si", "4e", 0, 0, 0.3823]], "relaxed_in": "r²SCAN", "starting_structure": "a calculated one from the Materials Project"}, "ground_state": {"method": "r²SCAN", "program": "our DFT code", "energy_above_hull_meV_per_atom": 67, "magnetic_order_without_4f_moments": "none"}, "notes_on_the_results": {"notes": ["The remaining notes are on the crystal's structure and ground state.", "The crystal lies 67 meV per atom above another structure of this formula, one from the Materials Project in space group P4/nmm."]}, "run_times": {"this_property": ["Our DFT code, r²SCAN single point with Bader charges (5 atoms, 1,125 k-points): 22 s on 4 vCPUs (AMD EPYC)."]}}